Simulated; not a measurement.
{"formula": "K3BAs2", "space_group": "C2/c", "property": "surface energy and band edges", "of": {"face": "(1 1 0)", "termination": "As, with K at 0.37 Å beneath it as cut"}, "method": {"name": "r²SCAN+rVV10 on a slab, with HSE06 for the band edges that are marked so", "program": "dft", "known_error": "In our tests on ten faces, ionisation energies were on average 0.4 eV off in HSE06 and 0.8 in r²SCAN, and up to 1.1 and 1.7 too low (MgO), and seven faces' affinities 0.3 and 0.4 eV off on average, and up to 0.9 and 1.2; the surface energy is untested."}, "notes": ["The band edges are the crystal's own, and leave out the face's states in the gap.", "The slab is bare and stoichiometric. A learned potential (PET-OMat) chose its cut and starting positions, from which r²SCAN+rVV10 relaxed it, with its middle held. A reconstruction may have been missed.", "The remaining notes are on the crystal's structure and ground state.", "The gap in r²SCAN+rVV10 is typically 20 to 30% too narrow, by our tests."], "structure": {"cell": {"a": 9.483, "b": 8.987, "c": 9.194, "beta": 111.88}, "sites": [["K", "4e", 0, 0.1475, 0.25], ["K", "8f", 0.2025, 0.4467, 0.982], ["B", "4e", 0, 0.7838, 0.25], ["As", "8f", 0.1324, 0.2214, 0.6424]], "relaxed_in": "r²SCAN+rVV10", "starting_structure": "a calculated one from the Materials Project", "slab": {"atoms": 36, "thickness_A": 18.9, "surface_cell": {"a": 6.53, "b": 9.19, "gamma": 105.7}}}, "values": {"surface_energy_J_per_m2": 0.42, "ionisation_energy_eV": 3.76, "electron_affinity_eV": 1.95, "ionisation_energy_hse06_eV": 3.91, "electron_affinity_hse06_eV": 1.81, "gap_at_face_eV": 1.69, "empty_surface_states_below_conduction_bottom_eV": 0.13, "tensile_surface_stress_averaged_over_directions_N_per_m": -0.1, "outer_atoms_move_out_from_slab_middle_A": {"As": -0.22}}, "ground_state": {"method": "r²SCAN+rVV10", "program": "dft", "energy_above_hull_meV_per_atom": 0, "magnetic_order": "none"}, "notes_on_the_results": {"notes": ["The cut breaks 10.4 K–As (3.34 to 3.55 Å) and 6.9 K–B (3.27 to 3.32 Å) bonds per nm², besides 8.6 K–K (3.48 to 4.21 Å) and 6.9 K–As (3.80 Å) contacts, for the two new faces together.", "Another cut of this face gives 0.33 J/m²."]}, "run_times": {"this_property": ["The learned potential PET-OMat, first guess at the structure, which DFT may not use (12 atoms): 8 s on 4 vCPUs (AMD EPYC).", "The learned potential PET-OMat, screening and relaxations of candidate slabs, 3 runs (at most 128 atoms): from 38 s (1 face) to 7.4 min (16 faces) on 16 vCPUs (AMD EPYC), summing to 8.9 min.", "r²SCAN+rVV10 relaxation in a fixed cell, 8 runs (cell with vacuum): from 13 s (24 atoms, 6 k-points, 4 steps) to 29 s (36 atoms, 6 k-points, 5 steps) on 16 vCPUs (AMD EPYC), summing to 2.9 min.", "r²SCAN+rVV10 single point, 8 runs (cell with vacuum): from 9 s (24 atoms, 16 k-points) to 31 s (36 atoms, 16 k-points) on 16 vCPUs (AMD EPYC), summing to 2.4 min.", "r²SCAN+rVV10 single point, 7 runs: from 12 s (12 atoms, 48 k-points) to 56 s (24 atoms, 4 k-points, cell with vacuum) on 4 vCPUs, summing to 4.1 min.", "r²SCAN+rVV10 single point with band energies, 4 runs (36 atoms, cell with vacuum): from 44 s (16 k-points, bands at 20 k-points) to 55 s (12 k-points, bands at 17 k-points) on 16 vCPUs (AMD EPYC), summing to 3.2 min.", "r²SCAN+rVV10 single point with band energies, 2 runs (12 atoms, bands at 1 k-point): 28 s (30 k-points) and 30 s (45 k-points) on 4 vCPUs (Intel Xeon).", "HSE06 single point with band energies (12 atoms, 45 k-points, bands at 3 k-points): 23 s on 16 vCPUs (AMD EPYC).", "HSE06 single point, 4 runs (24 atoms, 4 k-points, cell with vacuum): 25 to 33 s each on 16 vCPUs (AMD EPYC), summing to 2.0 min.", "Together these used 5.6 vCPU-hours.", "These runs were for 4 cuts of its faces together."]}}